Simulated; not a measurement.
{"formula": "NaIO4", "space_group": "I4_1/a", "property": "relaxed structure and ground state", "method": {"name": "r²SCAN+D3", "program": "dft", "in_general": "The crystal is relaxed with density functional theory in a plane-wave PAW code, using r²SCAN+D3, with spin. That is r²SCAN, a meta-GGA functional, with the D3(BJ) correction for dispersion forces. DFT starts from a learned potential's guess (PET-MAD or PET-OMat) where that lies near the starting structure, and from the starting structure too where the guess goes far. A few collinear magnetic orders are tried wherever a moment survives, and the relaxation keeps the starting symmetry unless such an order lowers it. All this is at 0 K, for perfectly ordered crystals, without zero-point energy, spin–orbit coupling or a Hubbard U. D3 adds an attraction between pairs of atoms, whose strength goes by their elements and their numbers of neighbours. It is used with Becke–Johnson damping and without its three-body term. D4 has one, but its pair terms differ too, since they depend on charges and have other fitted numbers. In the binding between layers, chains or molecules, that difference outweighed the triples in about half of 38 crystals that we compared. For some elements the pairs' strength can change abruptly with the number of neighbours, which put steps of up to 75 meV per atom in the energies of their measured crystals as we scaled the cells. Such steps turned up with Cr, Mn, Fe, Co, Ni, Ge, Mo, Tc, Ru, Pd, In, Sn, W, Re, Tl and Pb, though seldom with some of them."}, "values": {"volume_Å3_per_atom": 13.59, "density_g_per_cm3": 4.36, "formation_energy_eV_per_atom": -0.731, "band_gap_eV": 2.63, "least_direct_gap_eV": 2.67, "magnetic_order": "none"}, "structure": {"origin_choice": 2, "cell": {"a": 5.275, "c": 11.717}, "sites": [["Na", "4a", 0, 0.25, 0.125], ["I", "4b", 0, 0.25, 0.625], ["O", "16f", 0.1541, 0.0122, 0.7071]], "relaxed_in": "r²SCAN+D3", "starting_structure": "a measured one from the Crystallography Open Database", "before_relaxation": {"space_group": "I4_1/a", "origin_choice": 2, "cell": {"a": 5.337, "c": 11.947}, "sites": [["Na", "4a", 0, 0.25, 0.125], ["I", "4b", 0, 0.25, 0.625], ["O", "16f", 0.1501, 0.0159, 0.7056]]}}, "measured": ["Measured at an unlisted temperature: a = 5.337 Å and c = 11.947 Å (Kálmán and Cruickshank, Acta Crystallographica B 26, 1782, 1970; COD 2106357). The relaxed volume is 4.2% smaller. In the measured cell, the relaxed fractional coordinates put every atom within 0.04 Å of its measured place."], "notes_on_the_results": {"notes": ["Relaxed NaIO₄: space group I4_1/a, 12 atoms in the primitive cell, 13.59 Å³ per atom, 4.36 g/cm³", "Neighbours: Na has 8 O (4 at 2.48 and 4 at 2.54 Å) [NaO₈ triangular dodecahedron]. I has 4 O at 1.78 Å [IO₄ tetrahedron, angles 107 to 114°]. O has 1 I at 1.78 Å and 2 Na at 2.48 and 2.54 Å. The shortest Na–Na distance is 3.94 Å.", "Formation energy: −0.731 eV per atom, from bcc Na (space group Im-3m), solid I₂ (space group Cmce) and O₂ molecules.", "Magnetism: no moments survive from a start with parallel spins.", "Band gap (r²SCAN+D3): 2.63 eV, indirect, from the zone-boundary point k = (0, 0, 1) to Γ. The least direct gap is 2.67 eV, at Γ. Here k is in the reciprocal axes of the conventional cell."]}, "run_times": {"this_calculation": ["r²SCAN+D3 single point, 2 runs (12 atoms): 6 s (245 k-points) and 17 s (75 k-points, spin-polarised) on 4 vCPUs.", "r²SCAN+D3 relaxation (12 atoms, 75 k-points, 6 steps): 15 s on 4 vCPUs (AMD EPYC).", "r²SCAN+D3 single point with band energies, 2 runs (12 atoms, 75 k-points): 7 s (bands at 36 k-points) and 8 s (bands at 81 k-points) on 4 vCPUs.", "s-dftd3, D3 dispersion energies at several volumes (12 atoms): 1 s on 4 vCPUs (AMD EPYC).", "Together these used 3.6 vCPU-minutes."]}}